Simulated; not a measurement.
{"formula": "LaScMg2", "space_group": "P4/mmm", "property": "electric field gradients and quadrupole couplings", "method": {"name": "r²SCAN", "program": "dft", "known_error": "In our tests on 74 crystals, none a known magnet or with a U, 83 quadrupole couplings lay typically 10% from the measured ones, but small ones can be far off, and in four salts with nearly degenerate d orbitals Fe's Mössbauer splittings were mostly 1.6 to 3 times too large."}, "notes": ["The gradients are for atoms at rest. Vzz is the tensor's principal value of largest size. A coupling is the size of eQVzz/h, for the isotope's tabulated quadrupole moment Q (Stone, IAEA, INDC(NDS)-0833, 2021).", "The gradients are those of the magnetic state, whose order, uneven filling of the orbitals or slight distortion can give a site a gradient or an asymmetry that the structure's symmetry forbids. Where it makes a site's atoms differ, the largest is given. An NQR line leaves out the hyperfine field of that order, which would split it."], "caution": "Some of these results are doubtful; see the notes after them.", "values": {"sites": {"La": {"Vzz_1e21_V_per_m2": -12.2, "asymmetry": 0.0, "isotope": "139La", "quadrupole_coupling_size_MHz": 60.7, "highest_NQR_line_MHz": 13.0}, "Sc": {"Vzz_1e21_V_per_m2": 1.29, "asymmetry": 0.0, "Vzz_axis": "along c", "isotope": "45Sc", "quadrupole_coupling_size_MHz": 6.88, "highest_NQR_line_MHz": 1.47}, "Mg": {"Vzz_1e21_V_per_m2": -0.28, "asymmetry": 0.0, "isotope": "25Mg", "quadrupole_coupling_size_MHz": 1.36, "highest_NQR_line_MHz": 0.407}}}, "structure": {"cell": {"a": 3.656, "c": 8.156}, "sites": [["La", "1a", 0, 0, 0], ["Sc", "1b", 0, 0, 0.5], ["Mg", "2h", 0.5, 0.5, 0.2857]], "relaxed_in": "r²SCAN", "starting_structure": "a calculated one from the Alexandria database"}, "ground_state": {"method": "r²SCAN", "program": "dft", "energy_above_hull_meV_per_atom": 54, "magnetic_order": "ferrimagnetic"}, "notes_on_the_results": {"notes": ["At La and Mg, a coarser mesh of k-points may change the gradient by up to a quarter, or by 0.04 × 10²¹ V/m² where it is small.", "The remaining notes are on the crystal's structure and ground state.", "Another structure of this formula, one built by analogy in space group Fm-3m, lies 8 meV per atom below the crystal.", "DFT often gives a metal weak moments that the real one lacks, so this one's may not be real."]}, "run_times": {"this_property": ["r²SCAN single point with electric field gradients, 2 runs (4 atoms, spin-polarised): 32 s (3,388 k-points) and 70 s (9,216 k-points) on 16 vCPUs (AMD EPYC)."]}}